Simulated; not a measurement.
{"formula": "Pb2CdO2F2", "space_group": "C2/m", "property": "one free layer's structure and bands, and the energy to peel it off the crystal", "method": {"name": "r²SCAN+rVV10, with HSE06 for the gap that is marked so", "program": "dft", "known_error": "In our tests its exfoliation energies lay within the wide scatter of measurements for three crystals and 35% under the one measurement for a fourth, the gaps of 11 monolayers were on average a fifth narrower than tunnelling spectra give on a substrate (which itself narrows them), and the ionisation energies of three dichalcogenides were within 0.15 eV of the usual values on a substrate, so that with the narrow gaps their affinities came out 0.4 to 0.6 eV too large, while wide-gap BN's ionisation energy was 1.5 eV too small. Those tests were all without HSE06."}, "notes": ["Here k is in the reciprocal vectors of the layer's cell.", "The layer's other figures leave out spin–orbit coupling.", "The layer was relaxed with about 14 Å of vacuum between its images, keeping its symmetry, and wasn't tested for distortions or unstable vibrations. Its cell is converged to about 0.3% by its stress, with any steps made between relaxations in fixed cells.", "The space group and the ground state are the bulk crystal's, as are the sizes of the errors in the later notes, though their warnings about the method hold for the layer too.", "The remaining notes are on the crystal's structure and ground state.", "The gap in r²SCAN+rVV10 is typically 20 to 30% too narrow, by our tests."], "caution": "Some of these results are doubtful; see the notes after them.", "structure": {"free_layer": {"layer_group_in_its_standard_setting": "c2/m11", "cell": {"a": 3.648, "b": 6.558, "gamma": 106.15}, "columns": ["element", "x", "y", "height_Å"], "atoms": [["Pb", 0.2889, 0.5778, -1.517], ["Pb", 0.7111, 0.4222, 1.517], ["Cd", 0.0, 0.0, 0.0], ["O", 0.8299, 0.6598, -0.27], ["O", 0.1701, 0.3402, 0.27], ["F", 0.4787, 0.9574, -1.428], ["F", 0.5213, 0.0426, 1.428]], "relaxed_in": "r²SCAN+rVV10"}, "bulk_crystal": {"cell": {"a": 11.197, "b": 3.609, "c": 6.859, "beta": 118.46}, "sites": [["Pb", "4i", 0.1903, 0, 0.6712], ["Cd", "2a", 0, 0, 0], ["O", "4i", 0.1809, 0, 0.3159], ["F", "4i", 0.3826, 0, 0.0527]], "relaxed_in": "r²SCAN+rVV10", "starting_structure": "a calculated one from the Open Quantum Materials Database"}}, "values": {"exfoliation_energy_meV_per_Å2": 27.9, "exfoliation_energy_meV_per_atom": 93, "layer_band_gap_eV": 3.88, "layer_gap_is_direct": true, "layer_valence_top_at": "k = (0, 0.5)", "layer_conduction_bottom_at": "k = (0, 0.5)", "layer_band_gap_hse06_eV": 4.56, "layer_band_gap_with_spin_orbit_eV": 3.76, "layer_ionisation_energy_eV": 5.99, "layer_electron_affinity_eV": 2.1, "layer_magnetic_order": "none", "layer_thickness_between_outermost_nuclei_Å": 3.03, "layer_strain_when_freed_percent": {"least": -2.5, "greatest": 1.1}, "layer_spacing_in_the_crystal_Å": 5.22, "shortest_contact_between_layers_Å": 3.0}, "ground_state": {"method": "r²SCAN+rVV10", "program": "dft", "energy_above_hull_meV_per_atom": 28, "magnetic_order": "none"}, "notes_on_the_results": {"notes": ["Where the edges lie is less sure than the gap, since other valleys may come close.", "In HSE06, by the DFT code, at the same positions and without spin–orbit coupling, the layer's gap is 4.56 eV, direct or nearly so. The crystal's gap in HSE06 is 3.31 eV.", "In the DFT code's r²SCAN+rVV10, the layer's gap is 3.76 eV with spin–orbit coupling and 3.88 eV without.", "The shortest contact between the crystal's layers is Pb–F, which may be partly a chemical bond, unlike those in the van der Waals crystals of our tests."]}, "run_times": {"this_property": ["r²SCAN+rVV10 single point, 6 runs (7 atoms): from 10 s (24 k-points, cell with vacuum) to 14 s (168 k-points) on 4 vCPUs (Intel Xeon), summing to 75 s.", "r²SCAN+rVV10 relaxation in a fixed cell, 5 runs (7 atoms, 28 k-points, cell with vacuum): from 17 s (5 steps) to 21 s (6 steps) on 4 vCPUs (Intel Xeon), summing to 94 s.", "r²SCAN+rVV10 single point with band energies, 2 runs (7 atoms, 28 k-points, bands at 60 k-points, cell with vacuum): 9 to 21 s each on 16 vCPUs (Intel Xeon).", "r²SCAN+rVV10 single point with band energies, 2 runs (7 atoms, 28 k-points, cell with vacuum): 11 s (bands at 12 k-points) and 13 s (bands at 11 k-points) on 4 vCPUs (Intel Xeon).", "HSE06 single point with band energies, 2 runs (7 atoms): 6 s (15 k-points, bands at 3 k-points, cell with vacuum) and 12 s (80 k-points, bands at 4 k-points) on 16 vCPUs.", "r²SCAN+rVV10+SOC single point with band energies, 2 runs (7 atoms, 24 k-points, cell with vacuum): 8 s (with a search for the band edges over many further k-points) and 13 s (bands at 11 k-points) on 16 vCPUs (Intel Xeon).", "Together these used 31 vCPU-minutes."]}}